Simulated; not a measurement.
{"fragment": "CH3C(CH)C(CH2)(CH3)O", "formula": "C6H9O", "face": "Ru(0001)", "about": "Part of a network of reactions for the thermal atomic layer deposition of Ru on itself. The slab was cut from the crystal at rev-vdW-DF2's lattice (a = 2.711, c = 4.276 Å), and is 6.4 Å thick, with its lowest 50% of atoms held. In rev-vdW-DF2's tests of this slab with Cl, CO and an adatom, a finer k-mesh than the energies' moved an energy of adsorption by up to 0.01 eV (0.5%), a wider cell (where the site was the same) by 0.01 eV (0.6%), and more held layers by 0.07 eV (3.3%), where the percentages are of those energies' mean size.", "method": "Plane-wave PAW DFT. rev-vdW-DF2 made the structures and vibrations, from starts that learned potentials proposed, and r²SCAN+rVV10, optB88-vdW and RPBE are single points on those structures. optB88-vdW is close kin to rev-vdW-DF2, so their agreement shows little, and RPBE has no dispersion, so it binds large fragments too weakly. A star marks what is adsorbed. Each fragment is alone in its cell on a clean face, where a film that grows is crowded and rough. Energies are electronic, with no zero-point energy unless they say so. The slab is Ru64, with its lowest 32 atoms held, in a cell of 1.02 nm² by 25 Å, with a dipole correction. Its k-mesh is 2×2 shifted for structures and 3×3 shifted for energies, which are extrapolated from a Gaussian smearing of 0.2 eV. Each energy had a search for lower electronic states. rev-vdW-DF2's also tested for a magnet, and the other methods have spin only where it found one. Free molecules and solids were relaxed in rev-vdW-DF2 too, in cells and meshes of their own, and each method has one cutoff for them and the slab. Atoms count as bonded within 1.22 times the sum of their covalent radii plus 0.1 Å, and hollows of different stacking aren't told apart. Wavenumbers are with the slab held still, so by the reduced mass the stretch of a bond to one of its atoms is too low, by up to about half where that atom is much the lighter.", "search": "The learned potential PET-MAD relaxed 64 starts, which were made by docking it at random sites. It then tried 32 changes to the lowest. Another learned potential relaxed 96 more starts. DFT relaxed 5 of the proposed structures.", "known_errors": ["Against 9 binding energies of H, O and small molecules on Ru, Rh and Ir, derived from measurements, the mean absolute error was 0.33 eV (29% of the mean size) in rev-vdW-DF2, 0.49 (43%) in r²SCAN+rVV10, 0.33 (29%) in optB88-vdW and 0.29 (25%) in RPBE. In rev-vdW-DF2, all of them were too strong. RPBE's error is mostly that of NH₃ and two alkanes, which it binds too weakly or not at all. In rev-vdW-DF2, 7 differences between them of over 0.2 eV (0.61 on average) were 25% off, and 100% had the right sign. So rev-vdW-DF2 missed our pass mark (0.2 eV and 25%, with differences under 50% off and 85% right in sign). Trends between faces are barely tested. No measured case had a halogen, a precursor or a large ligand, or was on Mo or a compound.", "A random 75 early fragments were searched again, about three times as hard and from another seed. In rev-vdW-DF2 that found a state over 0.1 eV lower (3% of a mean formation energy) in 6 of them, by at most 0.8 eV. The larger ones among them had had about 50 to 65 starts on PET-MAD, where later ones have 112."], "first_starts_that_became_something_else_on_PET-MAD": {"cyclo[C(C(CH)(CH3))(CH3)CH2O]*": 6, "cyclo[C(CH)(CH3)C(CH3)(O)CH2]*": 4, "CH3C(CH2)O* + CH3CCH*": 4, "CH3C(CH)C(CH3)O* + CH2*": 2, "others": 5}, "formation_energy_eV": {"reaction": "6 CH4(g) + H2O(g) → CH3C(CH)C(CH2)(CH3)O* + 8.5 H2(g)", "rev-vdW-DF2": 4.25, "r²SCAN+rVV10": 4.58, "optB88-vdW": 4.38, "RPBE": 7.12, "range": "2.87 eV, 56% of their mean size (0.33 eV without RPBE)", "signs": "agree"}, "in_rev-vdW-DF2": {"bonded": "C to 3 Ru; H to 1 Ru; C to 1 Ru; C to 2 Ru; O to 2 Ru", "bonds_to_the_slab_Å": {"C1–Ru(s)": [2.05, 2.1, 2.15], "H2–Ru(s)": [1.88], "C3–Ru(s)": [2.23], "C9–Ru(s)": [2.16, 2.5], "O16–Ru(s)": [2.07, 2.12]}, "own_bonds_Å": {"C1–H2": 1.19, "C1–C3": 1.44, "C3–C4": 1.51, "C3–C8": 1.52, "C8–C9": 1.54, "C8–C12": 1.52, "C8–O16": 1.5}, "bader_charge_e": -1.11, "bader_charges_e": {"C1": -0.43, "C3": -0.08, "C4": 0.03, "C8": 0.4, "C9": -0.24, "C12": 0.03, "O16": -0.92}, "work_function_eV": {"clean": 5.3, "with_it": 4.26}, "d_band_centre_of_the_bonded_atoms_when_clean_eV": -1.46, "largest_move_of_a_slab_atom_Å": 0.18, "wavenumbers_cm-1": "102 131 138 210 230 259 278 283 311 337 410 459 484 511 525 559 571 643 673 686 749 874 950 994 997 1003 1081 1094 1115 1178 1262 1281 1330 1343 1355 1415 1422 1433 1437 2135 2633 2909 2943 2947 2969 2994 3018 3023", "poses_and_their_eV_above_it_on_the_structures_mesh": [["C to 3 Ru; H to 1 Ru; C to 1 Ru; C to 2 Ru; O to 2 Ru", 0.0], ["C to 3 Ru; H to 1 Ru; C to 1 Ru (×2); O to 1 Ru", 0.17], ["C to 3 Ru; H to 1 Ru; C to 1 Ru; C to 2 Ru; O to 2 Ru", 0.19], ["C to 3 Ru; H to 1 Ru; C to 1 Ru (×2); O to 2 Ru", 0.25], ["C to 3 Ru; H to 1 Ru; C to 1 Ru (×2); O to 2 Ru", 0.38]], "structure_Å": "C1 0.00 0.00 1.43; H2 0.01 1.11 1.85; C3 0.83 -0.89 2.20; C4 1.81 -0.36 3.21; H5 2.66 -1.05 3.35; H6 2.22 0.61 2.88; H7 1.33 -0.21 4.20; C8 0.23 -2.26 2.48; C9 1.14 -3.39 1.95; H10 0.99 -4.35 2.47; H11 2.23 -3.11 2.09; C12 -0.26 -2.47 3.90; H13 -0.95 -1.66 4.19; H14 -0.78 -3.43 3.97; H15 0.59 -2.48 4.60; O16 -0.98 -2.38 1.60; Ru(s) 1.42 -0.83 0.05; Ru(s) 0.03 1.57 0.03; Ru(s) -1.37 -0.86 0.17; Ru(s) 2.73 -3.20 0.03; Ru(s) 0.08 -3.28 0.07"}, "run_times": ["a search for a fragment's poses with the learned potential PET-MAD (80 atoms): 229 s on 16 vCPUs (AMD EPYC).", "relaxations with a learned potential, and not DFT (80 atoms): 20 s on one shared H100.", "rev-vdW-DF2 relaxation of a slab, 6 runs (64 to 80 atoms): 29 to 170 s each on 16 vCPUs (AMD EPYC).", "rev-vdW-DF2 single point on a slab, with a search for lower electronic states, 3 runs (64 to 80 atoms): 18 to 319 s each on 16 vCPUs (AMD EPYC).", "r²SCAN+rVV10 single point on a slab, with a search for lower electronic states, 2 runs (64 to 80 atoms): 115 to 131 s each on 16 vCPUs (AMD EPYC).", "optB88-vdW single point on a slab, with a search for lower electronic states, 2 runs (64 to 80 atoms): 35 to 59 s each on 16 vCPUs (AMD EPYC).", "RPBE single point on a slab, with a search for lower electronic states, 2 runs (64 to 80 atoms): 31 to 44 s each on 16 vCPUs (AMD EPYC).", "rev-vdW-DF2 force constants of an adsorbate by finite differences in the DFT code, 3 runs (80 atoms): 491 to 544 s each on 16 vCPUs (AMD EPYC)."]}